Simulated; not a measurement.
{"formula": "Y2SnP", "space_group": "R-3m", "property": "electric field gradients and quadrupole couplings", "method": {"name": "r²SCAN+rVV10", "program": "dft", "known_error": "In our tests on 74 crystals, 83 quadrupole couplings of various elements lay typically 10% from the measured ones, and within 25% four times in five, though small ones can be far off."}, "notes": ["The gradients are for atoms at rest. Vzz is the tensor's principal value of largest size.", "Spin–orbit coupling is left out, which can move the gradients at and beside Sn. In our tests it moved some heavy elements' by next to nothing, and Bi's in Bi₂Se₃ by over half."], "caution": "Some of these results are doubtful; see the notes after them.", "structure": {"cell": {"a": 3.955, "c": 22.796}, "sites": [["Y", "6c", 0, 0, 0.2367], ["Sn", "3a", 0, 0, 0], ["P", "3b", 0, 0, 0.5]], "relaxed_in": "r²SCAN+rVV10", "starting_structure": "a calculated one from the Alexandria database"}, "values": {"sites": {"Y": {"Vzz_1e21_V_per_m2": -0.42, "asymmetry": 0.0}, "Sn": {"Vzz_1e21_V_per_m2": -29.9, "asymmetry": 0.0}, "P": {"Vzz_1e21_V_per_m2": -0.02}}}, "ground_state": {"method": "r²SCAN+rVV10", "program": "dft", "energy_above_hull_meV_per_atom": 74, "magnetic_order": "none"}, "notes_on_the_results": {"notes": ["By Löwdin's projections, P's p orbital along the axis of Vzz holds 1.36 electrons, and the two across it 1.34 each on average. These counts move charge from anions to cations, so they compare only between sites with like neighbours, and to about 0.03 electron. In our tests an imbalance of under 0.2 electron followed the gradient poorly.", "At Y and Sn, a coarser mesh of k-points may change the gradient by up to a quarter, or by 0.04 × 10²¹ V/m² where it is small.", "At P the asymmetry comes out as 0.00, with Vzz along c. Only Vzz is given as a value, and it shows only that the gradient is near zero, since in a metal so small a one may be mostly the k-mesh's noise."]}, "run_times": {"this_property": ["r²SCAN+rVV10 single point with electric field gradients, 2 runs (4 atoms): 10 s (4,624 k-points) and 14 s (10,800 k-points) on 16 vCPUs (AMD EPYC).", "r²SCAN+rVV10 single point (4 atoms, 2,646 k-points): 25 s on 4 vCPUs (AMD EPYC).", "Together these used 8.1 vCPU-minutes."]}}